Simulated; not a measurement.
{"formula": "C16H14F3NO3", "space_group": "P-1", "property": "refractive index and optical absorption", "method": {"name": "r²SCAN+rVV10 by independent particles, moved to HSE06's gap, without excitons, local fields, phonons or spin–orbit coupling", "program": "dft", "known_error": "In our tests on three crystals of molecules or rare-gas atoms the refractive index was 6 to 9% too high, partly because their relaxed cells are denser than the measured ones."}, "notes": ["Local fields, which are strong in a molecule or a molecular ion, would lower the index most along its bonds, and can halve the birefringence, though they hardly changed a carbonate's.", "The onsets rest on HSE06's gap, which is too narrow in such crystals, and leave out excitons, which lower a real edge and so take back much of that error, or reverse it. In our two tests, that gap lay 0.3 and 0.4 eV above the measured edge of absorption.", "Coordinates of k are in the reciprocal axes of the conventional cell.", "The remaining notes are on the crystal's structure and ground state.", "In a crystal of molecules, the gap in r²SCAN+rVV10 was typically 35 to 45% narrower than by G₀W₀ in our tests."], "values": {"refractive_index_at_long_wavelengths": 1.69, "electronic_permittivity": 2.85, "refractive_index_at_589_nm": 1.72, "refractive_index_at_589_nm_by_polarisation": {"at 51° from a": 1.53, "at 40° from b": 1.8, "at 13° from c": 1.82}, "birefringence_at_long_wavelengths": 0.255, "birefringence_at_589_nm": 0.286, "abbe_number": 29, "onset_of_direct_absorption_at_1_per_μm_eV": 4.7, "onset_above_band_gap_eV": 0.32, "onset_of_direct_absorption_at_10_per_μm_eV": 4.81, "direct_absorption_at_589_nm_per_μm": 0, "efficiency_of_an_ideal_solar_cell_0.5_μm_thick_by_direct_absorption_percent": 0.0}, "structure": {"cell": {"a": 5.372, "b": 10.62, "c": 13.044, "alpha": 110.55, "beta": 100.18, "gamma": 92.35}, "sites": [["C", "2i", -0.0123, 0.2024, 0.3336], ["C", "2i", 0.0058, 0.6501, 0.2683], ["C", "2i", 0.0065, 0.1835, 0.4325], ["C", "2i", 0.0171, 0.2735, 0.8867], ["C", "2i", 0.1009, 0.2736, 0.7919], ["C", "2i", 0.1101, 0.7612, 0.4683], ["C", "2i", 0.1571, 0.1189, 0.2747], ["C", "2i", 0.1766, 0.6486, 0.0814], ["C", "2i", 0.1955, 0.5683, 0.2331], ["C", "2i", 0.2237, 0.5323, 0.4111], ["C", "2i", 0.2681, 0.0538, 0.3409], ["C", "2i", 0.2801, 0.5687, 0.1384], ["C", "2i", 0.3049, 0.7525, 0.9625], ["C", "2i", 0.3058, 0.4858, 0.2994], ["C", "2i", 0.3322, 0.6779, 0.4857], ["C", "2i", 0.4619, 0.9578, 0.3289], ["H", "2i", 0.1001, 0.2131, 0.9325], ["H", "2i", 0.1298, 0.7306, 0.6934], ["H", "2i", 0.165, 0.844, 0.4426], ["H", "2i", 0.1948, 0.1086, 0.1938], ["H", "2i", 0.2499, 0.2134, 0.7634], ["H", "2i", 0.2378, 0.3787, 0.2533], ["H", "2i", 0.2533, 0.4606, 0.4535], ["H", "2i", 0.3881, 0.6892, 0.5732], ["H", "2i", 0.3772, 0.8528, 0.3014], ["H", "2i", 0.4313, 0.5098, 0.11], ["H", "2i", 0.4029, 0.0206, 0.5924], ["H", "2i", 0.4333, 0.0334, 0.7329], ["H", "2i", 0.4985, 0.7094, 0.4597], ["H", "2i", 0.5132, 0.4959, 0.3117], ["O", "2i", 0.0497, 0.462, 0.6112], ["O", "2i", 0.1755, 0.0912, 0.4371], ["O", "2i", 0.2776, 0.6411, 0.9873], ["N", "2i", 0.0771, 0.3374, 0.6298], ["F", "2i", 0.0826, 0.7865, 0.9191], ["F", "2i", 0.4179, 0.862, 0.0513], ["F", "2i", 0.4492, 0.7279, 0.8858]], "relaxed_in": "r²SCAN+rVV10", "starting_structure": "a measured one from the Crystallography Open Database"}, "ground_state": {"method": "r²SCAN+rVV10", "program": "dft", "energy_above_hull_meV_per_atom": 324, "magnetic_order": "none"}, "notes_on_the_results": {"notes": ["Every transition is moved up by 0.81 eV, which makes the least direct gap 4.43 eV, as in HSE06. The band gap in HSE06 is 4.39 eV, and without phonons nothing is absorbed between the two.", "The transition across r²SCAN+rVV10's least direct gap, at the zone-boundary point k = (0.5, 0, −0.5), is forbidden or nearly so: its Kane energy 2|p|²/m is under 0.01 eV. The first transition at that point whose mean Kane energy is 1 eV or more lies 0.50 eV higher.", "Some polarisation reaches 1 per μm at 4.47 eV, and at 4.95 eV all of them do, a spread of 0.48 eV. The first polarisation lies at 21° from c and the last at 46° from a, 81° apart. In between, the strongest absorption falls back to 0.90 per μm, at 4.52 eV.", "Up to 11 eV, the mean ε₂, smoothed by 0.1 eV, has 5 peaks, of which the lowest in energy and the most prominent are 2.1 at 5.1 eV, 2.9 at 5.5 eV, 2.8 at 6.1 eV and 1.8 at 6.6 eV.", "The remaining notes are on the crystal's structure and ground state.", "Its volume ends 5% smaller than in the measured structure from which it began. The calculation leaves out thermal and zero-point expansion."]}, "run_times": {"this_property": ["HSE06 single point with band energies (74 atoms, 12 k-points, bands at 5 k-points): 43 s on 32 vCPUs (Intel Xeon).", "r²SCAN+rVV10 single point with independent-particle optics (74 atoms, 30 k-points, 293 bands, k·p interpolation between the k-points): 82 s on 16 vCPUs (Intel Xeon).", "r²SCAN+rVV10 single point with independent-particle optics (74 atoms, 30 k-points, 1 k-point for the optics, 109 empty bands): 60 s on 16 vCPUs (Intel Xeon).", "Together these used 61 vCPU-minutes."]}}